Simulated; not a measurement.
{"formula": "YHgPb2", "space_group": "P4/mmm", "property": "orbital make-up of the electronic states", "method": {"name": "r²SCAN, with Löwdin's projections of the states", "program": "our DFT code", "known_error": "In our tests on 61 crystals, our DFT code and VASP agreed within 0.05 eV on a centre and 1 point on a share nine times in ten, but another choice of orbitals often changes a share by 10 to 60% of itself, and typically moves a centre by 0.1 eV, or by 0.3 for an early metal's d and 0.7 for a metal's p."}, "notes": ["Our DFT code projects the states on free atoms' orbitals, made orthogonal by Löwdin's method, and our own script averages over energy, so counts and shares are approximate.", "A shell's centre is the mean energy of the middle 80% of its filled states, over all its element's atoms, and its marks are the means around their 10% and 90% points. Its count includes its share of the bonds, so a formally empty shell has one too.", "Energies are from the Fermi level, and states are counted down to −17 eV. A shell may have gaps between its marks, so its centre is a mean and needn't be a level. Weight in a distant band can pull a mark far out, and the centre too.", "Densities of states are of both spins, and are converged to about 5%, except beside narrow peaks and in dips. Those at the Fermi level are averaged over about 0.1 eV, so beside a steep edge they take in its tail.", "The rest of the states lies in shells that aren't named, such as most elements' outer s, or in no orbital, as between the atoms. Most metals' empty p shells aren't projected on, so their neighbours' counts and shares take in part of that weight.", "The d shell of Y is wide enough to take in part of the neighbours' states, so its weight in the filled states and at the Fermi level can be too high.", "These states are calculated without spin–orbit coupling, which would split Hg 5d and Pb 6p."], "structure": {"cell": {"a": 4.827, "c": 4.575}, "sites": [["Y", "1a", 0, 0, 0], ["Hg", "1c", 0.5, 0.5, 0], ["Pb", "2e", 0, 0.5, 0.5]], "relaxed_in": "r²SCAN", "starting_structure": "a calculated one from the Alexandria database"}, "values": {"filled_shells": {"Y 4d": {"electrons_per_atom": 2.2, "centre_eV": -2.37, "lower_mark_eV": -7.9, "upper_mark_eV": -0.4}, "Hg 5d": {"electrons_per_atom": 9.9, "centre_eV": -7.54, "lower_mark_eV": -7.9, "upper_mark_eV": -7.0}, "Pb 6s": {"electrons_per_atom": 1.7, "centre_eV": -8.69, "lower_mark_eV": -10.5, "upper_mark_eV": -4.2}, "Pb 6p": {"electrons_per_atom": 2.7, "centre_eV": -2.68, "lower_mark_eV": -7.3, "upper_mark_eV": -0.7}}, "states_at_the_fermi_level_per_eV_per_atom": 0.49, "mean_states_per_eV_per_atom_in_ranges_from_the_fermi_level": {"−1.5 to 0 eV": 0.49, "−0.3 to 0 eV": 0.47, "0 to 0.3 eV": 0.47, "0 to 1.5 eV": 0.48}, "shares_at_the_fermi_level_percent": {"Pb 6p": 43, "Y 4d": 35, "Pb 6s": 5, "Hg 5d": 1, "the rest": 16}, "states_at_the_fermi_level_per_eV_per_atom_of_its_element": {"Y 4d": 0.7, "Hg 5d": 0.018, "Pb 6s": 0.054, "Pb 6p": 0.42}}, "ground_state": {"method": "r²SCAN", "program": "our DFT code", "energy_above_hull_meV_per_atom": 5, "magnetic_order": "none"}, "notes_on_the_results": {"notes": ["Within 1.5 eV of the Fermi level the density of states, per eV and atom and averaged over about 0.1 eV, is highest (0.63) at the lower end of that range. Within 1.5 eV of the Fermi level it is lowest (0.39) at −0.55 eV."]}, "run_times": {"this_property": ["Our DFT code, r²SCAN single point with density of states (4 atoms, 8×8×8 k-mesh, 14×14×14 k-mesh for the density of states): 47 s on 4 vCPUs (Intel Xeon)."]}}